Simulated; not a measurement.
{"formula": "Hg3AsO4", "space_group": "P2_1/c", "property": "band gap under pressure", "method": {"name": "r²SCAN, from cells of slightly less and more volume with the shape and atoms relaxed, at 0 K", "program": "dft", "known_error": "In our tests of r²SCAN on nine mostly stiff crystals without moments, the gap's dE/d ln V was on average 1.0 eV from the measured one and its dE/dP 7 meV per GPa, though a soft crystal's error per GPa can be many times that."}, "notes": ["The slopes leave out spin–orbit coupling, which can change them."], "caution": "Some of these results are doubtful; see the notes after them.", "values": {"gap_slope_with_pressure_meV_per_GPa": null, "gap_slope_with_log_volume_eV": 1.78, "least_direct_gap_slope_with_log_volume_eV": 0.09, "hydrostatic_bulk_modulus_GPa": null}, "structure": {"cell": {"a": 8.967, "b": 5.121, "c": 14.435, "beta": 122.71}, "sites": [["Hg", "4e", 0.036, 0.1511, 0.0801], ["Hg", "4e", 0.2777, 0.1569, 0.4634], ["Hg", "4e", 0.4492, 0.6624, 0.1241], ["As", "4e", 0.2301, 0.632, 0.2737], ["O", "4e", 0.0478, 0.5241, 0.155], ["O", "4e", 0.2231, 0.5374, 0.384], ["O", "4e", 0.236, 0.5395, 0.7704], ["O", "4e", 0.4141, 0.5105, 0.2809]], "relaxed_in": "r²SCAN", "starting_structure": "a measured one from the Crystallography Open Database"}, "ground_state": {"method": "r²SCAN", "program": "dft", "energy_above_hull_meV_per_atom": 0, "band_gap_eV": 1.09, "band_gap_with_spin_orbit_eV": 1.09, "magnetic_order": "none"}, "notes_on_the_results": {"notes": ["With 2% less and more volume (steps of 0.02 in ln V), and the shape and atoms relaxed, the pressure changes by +0.74 and −0.67 GPa, which is a bulk modulus of 35.1 GPa. Each 1% of volume changes a by 0.64%, b by 0.24% and c by 0.19%, and the angles too. Since layers, chains and molecules are too easily squeezed without dispersion forces, that modulus can't be trusted, and nor can a slope per GPa, so neither counts as a result.", "The r²SCAN gap changes by −39 meV when squeezed and by +32 meV when stretched, so dE/d ln V is 1.78 eV and dE/dP is −50.7 meV per GPa.", "The least direct gap changes by −4 meV when squeezed and by 0 meV when stretched, so its dE/d ln V is 0.09 eV and its dE/dP is −2.7 meV per GPa. The two sides differ, so that slope is rough.", "A slope of under 1 eV in the volume is within the method's error, so even its sign is unsure.", "The remaining notes are on the crystal's structure and ground state.", "At its size, the gap in r²SCAN is typically 20 to 40% too narrow, by our tests, and can be under half the real one."]}, "run_times": {"this_property": ["r²SCAN relaxation in a fixed cell, 9 runs (32 atoms, 72 k-points): from 36 s (1 step) to 2.0 min (7 steps) on 16 vCPUs (Intel Xeon), summing to 12 min.", "r²SCAN single point with band energies, 3 runs (32 atoms, bands at 33 k-points): from 21 s (18 k-points) to 27 s (24 k-points) on 16 vCPUs (Intel Xeon), summing to 72 s.", "Together these used 3.4 vCPU-hours."]}}